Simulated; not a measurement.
{"material": "amorphous Al₀.₆Ga₀.₄O₁.₅ on SiGe₃", "family": "amorphous insulators on silicon, germanium and other cubic channels", "design": {"channel": "SiGe3", "host": "Al", "guest": "Ga", "share": 0.4, "nitrogen": 0}, "what": "one cell of amorphous Al₀.₆Ga₀.₄O₁.₅", "formula": "Al30Ga20O75", "method": "Quenched from the melt with the learned potential PET-MAD, which also gave the vibrations, and relaxed with its cell in r²SCAN (our DFT code). The gap with vibrations is from one snapshot, so its difference from the gap at rest is noisy. A gap is at Γ. It passes over one filled level for every 20 anions, and up to as many empty ones that are spread over fewer than ten atoms. The optical permittivity is from r²SCAN in VASP.", "check_against_measurements": {"summary": "This method failed its check, against internal photoemission from one group on 12 channels and photoemission from seven groups on silicon. Between channels, a change in the insulator's conduction edge over the channel's valence edge was 0.68 eV off (root mean square), where 0.5 was allowed and predicting no change gives 0.70. A change of insulator was 0.69 eV off for electrons, against 0.64, and 0.87 for holes, against 0.92. Without silica, both were about twice as far off as predicting no change. Against internal photoemission, the conduction edges of insulators other than silica lay 0.5 eV too low on silicon, on average, and 0.5 eV too high on germanium. Barriers for holes were 0.7 eV too high on average, and Al₂O₃'s and HfO₂'s on silicon 0.9 to 2.3 eV too high. Nine of the alloy channels weren't compared, SiGe among them. The channel's gap, which the barrier for electrons subtracts, is unchecked, as are the density, the permittivity and the bonds.", "properties": {}}, "caveats": ["By our own rule, a cell is partly crystallised if its cations' strongest Bragg peak is over half a perfect crystal's. Glassy ones have 0.15 to 0.4 of it, and some lie between.", "The hybrid's gaps of these glasses can miss those of real films by about 2 eV either way. Silica's is 9.9 eV against a measured 8.9 (Afanas'ev and Stesmans, 2000)."], "quench_ps": 13.8, "partly_crystallised": false, "density_g_cm3": 3.479, "optical_permittivity_zz": 2.727, "gap_ev": {"r2scan": 3.351, "hse06": 4.488, "dielectric_dependent_pbe0": 6.415, "dielectric_dependent_pbe0_with_vibrations": 6.367}, "cations": {"Al": {"anions_around": 4.533, "median_bond_angstrom": 1.808}, "Ga": {"anions_around": 4.2, "median_bond_angstrom": 1.866}}, "largest_force_left_ev_angstrom": 0.026, "structure_from_learned_potential": {"lattice_angstrom": [[11.767, 0.0, 0.0], [0.0, 11.767, 0.0], [0.0, 0.0, 11.767]], "sites_fractional": [["O", 0.4078, 0.2846, 0.7946], ["O", 0.1581, 0.1741, 0.3123], ["O", 0.7041, 0.3837, 0.5148], ["O", 0.2636, 0.3615, 0.6478], ["Al", 0.6854, 0.1052, 0.4163], ["Ga", 0.7625, 0.9256, 0.0838], ["Al", 0.2135, 0.889, 0.5356], ["Al", 0.4982, 0.1968, 0.0178], ["O", 0.1447, 0.4179, 0.307], ["O", 0.8635, 0.2548, 0.6787], ["Ga", 0.7529, 0.3648, 0.362], ["Ga", 0.6223, 0.6997, 0.5318], ["Ga", 0.2467, 0.2967, 0.2908], ["O", 0.1191, 0.0979, 0.0949], ["O", 0.3999, 0.2807, 0.3296], ["O", 0.939, 0.075, 0.4684], ["O", 0.7302, 0.2042, 0.3131], ["Al", 0.5232, 0.1955, 0.7627], ["Al", 0.597, 0.5903, 0.7697], ["Al", 0.9646, 0.234, 0.8015], ["O", 0.732, 0.6515, 0.8153], ["Ga", 0.1407, 0.0541, 0.7047], ["Al", 0.2518, 0.2818, 0.7915], ["Al", 0.367, 0.7215, 0.6829], ["O", 0.6396, 0.5714, 0.6226], ["Al", 0.2694, 0.8458, 0.0315], ["Al", 0.3705, 0.6528, 0.9056], ["Al", 0.3611, 0.7092, 0.4494], ["O", 0.1088, 0.9786, 0.3338], ["O", 0.1032, 0.7894, 0.4929], ["O", 0.7367, 0.1494, 0.5462], ["O", 0.9944, 0.1063, 0.7136], ["O", 0.7298, 0.8777, 0.2283], ["Al", 0.4635, 0.4089, 0.8593], ["O", 0.2471, 0.1254, 0.7876], ["Ga", 0.349, 0.9026, 0.2824], ["O", 0.8761, 0.8129, 0.8131], ["O", 0.3151, 0.8555, 0.4309], ["Al", 0.1975, 0.8277, 0.8154], ["Ga", 0.7489, 0.1387, 0.9314], ["O", 0.3374, 0.0613, 0.2633], ["O", 0.0322, 0.1828, 0.9304], ["O", 0.3037, 0.9082, 0.8954], ["Al", 0.1866, 0.0493, 0.2209], ["Al", 0.7888, 0.7506, 0.9154], ["Ga", 0.8161, 0.8916, 0.5183], ["Al", 0.5756, 0.4333, 0.588], ["O", 0.0043, 0.546, 0.1561], ["Ga", 0.3362, 0.6108, 0.1722], ["O", 0.2419, 0.9022, 0.1648], ["O", 0.4782, 0.6851, 0.7956], ["O", 0.3535, 0.7178, 0.0439], ["O", 0.274, 0.8454, 0.6664], ["O", 0.2977, 0.6256, 0.5701], ["O", 0.7203, 0.3108, 0.0842], ["O", 0.8862, 0.8108, 0.398], ["O", 0.0364, 0.7645, 0.2226], ["O", 0.6504, 0.7364, 0.3843], ["Al", 0.3646, 0.0434, 0.8549], ["O", 0.968, 0.6484, 0.6617], ["Ga", 0.4863, 0.4197, 0.3145], ["Al", 0.1443, 0.2405, 0.0267], ["Ga", 0.6016, 0.9039, 0.3274], ["O", 0.4718, 0.7366, 0.5548], ["O", 0.0735, 0.2786, 0.4956], ["O", 0.0894, 0.3067, 0.7512], ["O", 0.1342, 0.8053, 0.9731], ["Al", 0.8736, 0.5818, 0.0928], ["O", 0.4698, 0.4795, 0.7056], ["O", 0.0406, 0.3427, 0.0825], ["O", 0.4631, 0.3395, 0.001], ["O", 0.4856, 0.8508, 0.2492], ["O", 0.1705, 0.0329, 0.5521], ["O", 0.8975, 0.7037, 0.0125], ["Ga", 0.8903, 0.315, 0.0564], ["O", 0.8327, 0.2801, 0.8978], ["O", 0.2337, 0.3235, 0.9341], ["O", 0.4725, 0.0601, 0.7542], ["Al", 0.9774, 0.6349, 0.2692], ["Al", 0.3291, 0.4064, 0.0441], ["O", 0.2658, 0.6928, 0.8065], ["O", 0.8783, 0.1682, 0.1135], ["Al", 0.7339, 0.2789, 0.614], ["O", 0.0082, 0.587, 0.3988], ["O", 0.0861, 0.9187, 0.7696], ["O", 0.8304, 0.6448, 0.2274], ["O", 0.9016, 0.3882, 0.353], ["Ga", 0.3515, 0.4774, 0.5958], ["Al", 0.7058, 0.1851, 0.1644], ["Al", 0.0325, 0.4199, 0.4143], ["O", 0.6353, 0.434, 0.2951], ["Ga", 0.0354, 0.8499, 0.3581], ["Al", 0.7735, 0.7576, 0.3046], ["Al", 0.8836, 0.1162, 0.599], ["Al", 0.4573, 0.148, 0.2766], ["O", 0.2482, 0.3036, 0.1348], ["O", 0.8468, 0.9734, 0.645], ["O", 0.9292, 0.9377, 0.0795], ["Ga", 0.0814, 0.1223, 0.4382], ["Al", 0.1173, 0.3554, 0.6152], ["O", 0.3321, 0.6625, 0.3152], ["O", 0.7049, 0.958, 0.4361], ["Al", 0.9746, 0.0808, 0.034], ["O", 0.8327, 0.472, 0.0089], ["O", 0.3752, 0.509, 0.927], ["O", 0.6077, 0.1995, 0.8956], ["O", 0.227, 0.5235, 0.0956], ["O", 0.464, 0.4519, 0.4821], ["Al", 0.1166, 0.4464, 0.158], ["Ga", 0.7104, 0.3899, 0.9498], ["O", 0.4147, 0.4758, 0.1863], ["O", 0.7459, 0.7724, 0.5957], ["O", 0.8665, 0.0432, 0.8967], ["Ga", 0.9282, 0.955, 0.7797], ["O", 0.5457, 0.1842, 0.1616], ["O", 0.6001, 0.295, 0.6758], ["Ga", 0.0113, 0.8043, 0.0662], ["Ga", 0.8364, 0.7041, 0.7026], ["Ga", 0.0547, 0.6383, 0.5389], ["O", 0.5492, 0.0681, 0.3627], ["O", 0.0898, 0.4827, 0.5488], ["O", 0.397, 0.0987, 0.9861], ["O", 0.6955, 0.829, 0.9893], ["O", 0.6084, 0.4657, 0.8639], ["O", 0.6979, 0.0664, 0.0652]]}, "structure_after_r2scan": {"lattice_angstrom": [[11.685, -0.216, 0.043], [-0.216, 11.985, 0.161], [0.043, 0.161, 11.607]], "sites_fractional": [["O", 0.4119, 0.2871, 0.7952], ["O", 0.1487, 0.1712, 0.3094], ["O", 0.7116, 0.3878, 0.5115], ["O", 0.2683, 0.3618, 0.6416], ["Al", 0.6666, 0.109, 0.427], ["Ga", 0.764, 0.9255, 0.0764], ["Al", 0.212, 0.8869, 0.5342], ["Al", 0.4927, 0.1998, 0.026], ["O", 0.1402, 0.4172, 0.3049], ["O", 0.8688, 0.2534, 0.6772], ["Ga", 0.75, 0.3587, 0.3557], ["Ga", 0.6239, 0.7058, 0.5341], ["Ga", 0.236, 0.2971, 0.2934], ["O", 0.1207, 0.0999, 0.0951], ["O", 0.3884, 0.2921, 0.3315], ["O", 0.9319, 0.0578, 0.475], ["O", 0.729, 0.1987, 0.3167], ["Al", 0.5279, 0.2026, 0.7675], ["Al", 0.5945, 0.5885, 0.7681], ["Al", 0.9667, 0.2312, 0.8011], ["O", 0.7268, 0.6563, 0.8126], ["Ga", 0.1408, 0.0532, 0.7047], ["Al", 0.2547, 0.2802, 0.789], ["Al", 0.3663, 0.724, 0.6841], ["O", 0.6458, 0.5752, 0.6192], ["Al", 0.2735, 0.8461, 0.0334], ["Al", 0.3702, 0.6527, 0.907], ["Al", 0.3609, 0.7121, 0.4496], ["O", 0.1053, 0.9741, 0.3341], ["O", 0.1036, 0.7813, 0.4943], ["O", 0.7369, 0.1535, 0.5489], ["O", 0.9942, 0.1039, 0.7134], ["O", 0.7406, 0.8585, 0.2191], ["Al", 0.4646, 0.4096, 0.8619], ["O", 0.2502, 0.1263, 0.784], ["Ga", 0.3547, 0.9163, 0.2839], ["O", 0.8822, 0.8105, 0.8091], ["O", 0.314, 0.8536, 0.4281], ["Al", 0.1978, 0.8294, 0.8168], ["Ga", 0.7507, 0.1405, 0.9431], ["O", 0.3325, 0.0688, 0.2718], ["O", 0.0356, 0.1805, 0.9284], ["O", 0.3065, 0.9109, 0.8946], ["Al", 0.186, 0.0495, 0.2213], ["Al", 0.7861, 0.7514, 0.9118], ["Ga", 0.8207, 0.9125, 0.5092], ["Al", 0.5845, 0.4365, 0.5864], ["O", 0.0073, 0.5445, 0.1474], ["Ga", 0.3392, 0.6119, 0.172], ["O", 0.2477, 0.9075, 0.1646], ["O", 0.4777, 0.6835, 0.7918], ["O", 0.3562, 0.7204, 0.0439], ["O", 0.2746, 0.8442, 0.6649], ["O", 0.3002, 0.6248, 0.5733], ["O", 0.7211, 0.2995, 0.0861], ["O", 0.8852, 0.8144, 0.3978], ["O", 0.0383, 0.7604, 0.2207], ["O", 0.6517, 0.7297, 0.3789], ["Al", 0.3657, 0.0476, 0.8563], ["O", 0.956, 0.6351, 0.6588], ["Ga", 0.4846, 0.4242, 0.314], ["Al", 0.1452, 0.2424, 0.0254], ["Ga", 0.6174, 0.8788, 0.32], ["O", 0.4739, 0.7431, 0.5524], ["O", 0.0693, 0.2698, 0.4942], ["O", 0.0951, 0.3009, 0.7493], ["O", 0.1369, 0.8025, 0.9754], ["Al", 0.8725, 0.5764, 0.0896], ["O", 0.4757, 0.481, 0.7061], ["O", 0.0403, 0.3412, 0.0781], ["O", 0.4624, 0.3403, 0.0067], ["O", 0.4923, 0.8779, 0.241], ["O", 0.1677, 0.0267, 0.5505], ["O", 0.891, 0.7034, 0.0134], ["Ga", 0.8891, 0.3115, 0.0574], ["O", 0.8374, 0.2794, 0.8972], ["O", 0.2369, 0.3261, 0.9307], ["O", 0.4792, 0.0679, 0.7596], ["Al", 0.9842, 0.6269, 0.2632], ["Al", 0.3327, 0.4109, 0.0481], ["O", 0.2648, 0.6965, 0.811], ["O", 0.8767, 0.1615, 0.1066], ["Al", 0.7397, 0.2824, 0.6124], ["O", 0.01, 0.5824, 0.3968], ["O", 0.0859, 0.9195, 0.773], ["O", 0.8347, 0.6331, 0.23], ["O", 0.9004, 0.3843, 0.3427], ["Ga", 0.3586, 0.4812, 0.5949], ["Al", 0.6969, 0.177, 0.171], ["Al", 0.0275, 0.4159, 0.4125], ["O", 0.6342, 0.4251, 0.286], ["Ga", 0.0378, 0.8407, 0.3573], ["Al", 0.7839, 0.7456, 0.3039], ["Al", 0.8787, 0.1164, 0.6033], ["Al", 0.4492, 0.1612, 0.2965], ["O", 0.2439, 0.3091, 0.1356], ["O", 0.8298, 0.9785, 0.6526], ["O", 0.9331, 0.9356, 0.0755], ["Ga", 0.0767, 0.112, 0.438], ["Al", 0.1206, 0.3484, 0.6102], ["O", 0.3418, 0.661, 0.3161], ["O", 0.6966, 0.9648, 0.4244], ["Al", 0.977, 0.0794, 0.0333], ["O", 0.8296, 0.4666, 0.0101], ["O", 0.3821, 0.5112, 0.9282], ["O", 0.6103, 0.2081, 0.9049], ["O", 0.2302, 0.5242, 0.0935], ["O", 0.4719, 0.4575, 0.4807], ["Al", 0.1157, 0.4448, 0.1527], ["Ga", 0.7081, 0.3811, 0.9488], ["O", 0.4197, 0.4828, 0.182], ["O", 0.7497, 0.7831, 0.5879], ["O", 0.8598, 0.0429, 0.899], ["Ga", 0.9221, 0.9571, 0.7814], ["O", 0.5387, 0.1807, 0.1717], ["O", 0.608, 0.3025, 0.6787], ["Ga", 0.0088, 0.8041, 0.0635], ["Ga", 0.8345, 0.7087, 0.6961], ["Ga", 0.0509, 0.6282, 0.5406], ["O", 0.5233, 0.1092, 0.4096], ["O", 0.0826, 0.4735, 0.5489], ["O", 0.3905, 0.1041, 0.9884], ["O", 0.6958, 0.8351, 0.9779], ["O", 0.6118, 0.4642, 0.8647], ["O", 0.69, 0.0594, 0.0747]]}, "run_times": ["r²SCAN and HSE06 on the channel's crystal in our DFT code (8 atoms): 227 s on 16 vCPUs (AMD EPYC).", "melt, quench and vibrations of the glass with PET-MAD, 6 runs (125 atoms): 2,132 to 4,314 s each on 4 vCPUs (AMD EPYC).", "r²SCAN relaxation of the glass in our DFT code, 6 runs (125 atoms): 94 to 353 s each on 16 vCPUs (AMD EPYC, Intel Xeon).", "levels of the glass in our DFT code, once with HSE06 and twice with dielectric-dependent PBE0, 6 runs (125 atoms): 272 to 484 s each on 16 vCPUs (AMD EPYC, Intel Xeon).", "melt and quench of the insulator on the channel with PET-MAD, 10 runs (254 atoms): 808 to 1,592 s each on 16 vCPUs (AMD EPYC, Intel Xeon).", "r²SCAN relaxation of the stack in our DFT code, 10 runs (254 atoms): 238 to 955 s each on 16 vCPUs (AMD EPYC, Intel Xeon)."]}